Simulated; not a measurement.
{"formula": "C12H12N4O4Zn", "space_group": "P-1", "property": "band gap under pressure", "method": {"name": "r²SCAN+rVV10, from cells of slightly less and more volume with the shape and atoms relaxed, at 0 K", "program": "dft", "known_error": "In our tests of r²SCAN on nine mostly stiff crystals without moments, the gap's dE/d ln V was on average 1.0 eV from the measured one and its dE/dP 7 meV per GPa, though a soft crystal's error per GPa can be many times that."}, "notes": ["Its molecules, chains or layers are only weakly bound to one another, so the modulus, and any slope per GPa, is rough.", "The remaining notes are on the crystal's structure and ground state.", "The gap in r²SCAN+rVV10 is typically 20 to 30% too narrow, by our tests."], "caution": "Some of these results are doubtful; see the notes after them.", "structure": {"cell": {"a": 6.805, "b": 7.077, "c": 13.75, "alpha": 99.54, "beta": 91.65, "gamma": 93.16}, "sites": [["Zn", "2i", 0.2299, 0.3266, 0.2518], ["C", "2i", 0.0135, 0.9797, 0.6721], ["C", "2i", 0.0735, 0.6711, 0.6006], ["C", "2i", 0.1472, 0.0565, 0.6132], ["C", "2i", 0.2075, 0.7368, 0.5385], ["C", "2i", 0.2339, 0.9844, 0.0963], ["C", "2i", 0.246, 0.9339, 0.5438], ["C", "2i", 0.3018, 0.8211, 0.0413], ["C", "2i", 0.3948, 0.0083, 0.4793], ["C", "2i", 0.4027, 0.124, 0.8579], ["C", "2i", 0.4288, 0.4106, 0.9938], ["C", "2i", 0.4883, 0.7634, 0.0639], ["C", "2i", 0.48, 0.9618, 0.8068], ["O", "2i", 0.0343, 0.3885, 0.1314], ["O", "2i", 0.1077, 0.6006, 0.2542], ["O", "2i", 0.4246, 0.4329, 0.3664], ["O", "2i", 0.4591, 0.492, 0.7634], ["N", "2i", 0.0132, 0.5577, 0.1727], ["N", "2i", 0.0236, 0.2101, 0.3337], ["N", "2i", 0.3403, 0.0924, 0.1711], ["N", "2i", 0.4395, 0.4758, 0.6728], ["H", "2i", 0.0678, 0.927, 0.2751], ["H", "2i", 0.0415, 0.5191, 0.5994], ["H", "2i", 0.0897, 0.0336, 0.0811], ["H", "2i", 0.1743, 0.2108, 0.622], ["H", "2i", 0.208, 0.74, 0.982], ["H", "2i", 0.2839, 0.6347, 0.4875], ["H", "2i", 0.2591, 0.1658, 0.8364], ["H", "2i", 0.29, 0.4366, 0.9579], ["H", "2i", 0.3731, 0.1583, 0.474], ["H", "2i", 0.3791, 0.9239, 0.4048], ["H", "2i", 0.3986, 0.8709, 0.7459], ["H", "2i", 0.395, 0.3806, 0.0672]], "relaxed_in": "r²SCAN+rVV10", "starting_structure": "a measured one from the Crystallography Open Database"}, "values": {"gap_slope_with_pressure_meV_per_GPa": -54.0, "gap_slope_with_log_volume_eV": 0.66, "least_direct_gap_slope_with_log_volume_eV": 1.65, "hydrostatic_bulk_modulus_GPa": 12.2}, "ground_state": {"method": "r²SCAN+rVV10", "program": "dft", "energy_above_hull_meV_per_atom": 365, "band_gap_eV": 3.03, "magnetic_order": "none"}, "notes_on_the_results": {"notes": ["With 2% less and more volume (steps of 0.02 in ln V), and the shape and atoms relaxed, the pressure changes by +0.26 and −0.22 GPa, which is a bulk modulus of 12.2 GPa. Each 1% of volume changes a by 0.04%, b by 0.33% and c by 0.76%, and the angles too.", "The r²SCAN+rVV10 gap changes by −13 meV when squeezed and by +14 meV when stretched, so dE/d ln V is 0.66 eV and dE/dP is −54.0 meV per GPa.", "The least direct gap changes by −32 meV when squeezed and by +34 meV when stretched, so its dE/d ln V is 1.65 eV and its dE/dP is −134.4 meV per GPa.", "A slope of under 1 eV in the volume is within the method's error, so even its sign is unsure."]}, "run_times": {"this_property": ["r²SCAN+rVV10 relaxation in a fixed cell, 11 runs (66 atoms, 64 k-points): from 34 s (1 step) to 2.9 min (12 steps) on 16 vCPUs (AMD EPYC), summing to 21 min.", "r²SCAN+rVV10 single point with band energies, 3 runs (66 atoms, 18 k-points, bands at 36 k-points): 19 to 22 s each on 16 vCPUs (AMD EPYC), summing to 62 s.", "Together these used 5.9 vCPU-hours."]}}